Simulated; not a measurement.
{"formula": "Rb2TcS3", "space_group": "C2/m", "property": "effective masses", "method": {"name": "r²SCAN+rVV10 without spin–orbit coupling or phonons, as the bare bands' conductivity masses, averaged over each edge's carriers at 300 K", "program": "The DFT code and BoltzTraP2 26.3.1", "known_error": "We have no test on magnets or on bands as narrow as its holes', whose masses depend strongly on the functional, and whose real carriers often hop as small polarons."}, "notes": ["A carrier's mass is the harmonic mean over directions.", "The distance to the next band is the least at one k-point, among the states within 0.1 eV of the edge.", "The masses are averaged over magnetic domains.", "The moments are held in their order, which a real crystal may have lost at 300 K. Another order, even of nearly the same energy, can halve or double a heavy mass.", "Values are capped at 50 mₑ. A heavier mass is only rough, and the interpolation's noise can make it far too light.", "The remaining notes are on the crystal's structure and ground state.", "Without a U, the gap in r²SCAN+rVV10 of a compound with moments on an open d shell can be several times too narrow.", "r²SCAN+rVV10 can choose the wrong magnetic order, or give one to a crystal that really has none."], "caution": "Some of these results are doubtful; see the notes after them.", "values": {"electron_mass_mₑ": 1.7, "electron_masses_by_direction_mₑ": {"at 9° from [101]": 0.69, "at 12° from [10−1]": 5.7, "along b": 7.3}, "electron_density_of_states_mass_mₑ": 2.7, "effective_density_of_conduction_states_at_300_K_per_cm3": 1.1e+20, "distance_to_the_next_conduction_band_of_its_spin_eV": 0.14, "hole_mass_mₑ": 4.5, "hole_masses_by_direction_mₑ": {"at 8° from the normal to the bc plane": 1.6, "at 8° from c": 31, "along b": "over 50"}, "hole_density_of_states_mass_mₑ": 6.8, "effective_density_of_valence_states_at_300_K_per_cm3": 4.4e+20, "distance_to_the_next_valence_band_of_its_spin_eV": 0.08}, "structure": {"cell": {"a": 13.234, "b": 6.865, "c": 9.607, "beta": 124.81}, "sites": [["Rb", "4i", 0.0842, 0, 0.3646], ["Rb", "4i", 0.2957, 0, 0.1844], ["Tc", "4i", 0.3914, 0, 0.8299], ["S", "4g", 0, 0.24, 0], ["S", "4i", 0.2051, 0, 0.7764], ["S", "4i", 0.3913, 0, 0.5998]], "relaxed_in": "r²SCAN+rVV10", "starting_structure": "a calculated one from the Open Quantum Materials Database"}, "ground_state": {"method": "r²SCAN+rVV10", "program": "dft", "energy_above_hull_meV_per_atom": 82, "magnetic_order": "antiferromagnetic"}, "notes_on_the_results": {"notes": ["Holes: 1.63 mₑ at 8° from the normal to the bc plane, 31.4 at 8° from c and 56 along b, with a harmonic mean of 4.52. Their density-of-states mass, with all bands and valleys, is 6.79 mₑ. At the edge's own wavevector, the next band of its spin lies 0.20 eV lower. Among the states within 0.1 eV of the edge, that vertical distance falls to about 0.08 eV.", "The gap of these bands, 0.34 eV, is well under HSE06's, 0.97, but HSE06 can overstate the gaps of such compounds, so either may be the nearer.", "The real crystal may be a metal, without these band edges.", "The magnetic cell is twice as large as the crystal's primitive cell. That folds the bands, so the next band can be the same one, brought from another wavevector."]}, "run_times": {"this_property": ["r²SCAN+rVV10 single point with band energies, 6 runs (24 atoms, 72 k-points, spin-polarised): from 53 s (bands at 1 k-point) to 4.3 min (bands at 320 k-points) on 16 vCPUs (Intel Xeon), summing to 15 min.", "BoltzTraP2, band interpolation and Boltzmann transport (24 atoms, 14 bands, 567 irreducible k-points): 6 s on 4 vCPUs (AMD EPYC).", "Together these used 3.9 vCPU-hours."]}}